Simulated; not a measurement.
{"formula": "BaFe(AsO4)2", "space_group": "C2/m", "property": "lattice thermal conductivity", "of": {"temperature_K": 300}, "method": {"name": "harmonic phonons by finite displacements in r²SCAN+U", "program": "Our DFT code for the forces and phonopy 4.13 for the interpolation, with our own scripts for the force constants and sums", "known_error": "In our tests of r²SCAN, 11 of 136 crystals with a measured structure had an imaginary mode, and in 7 crystals whose lowest mode was at 20i to 73i cm⁻¹, VASP's lay within 9 cm⁻¹ of it."}, "notes": ["Its magnetic state has less symmetry than its space group, as has any distortion that comes with it, which can split modes, and where it makes two kinds of one named point, the softer is listed.", "Wavevectors q are in the reciprocal axes of the conventional cell.", "The remaining notes are on the crystal's structure and ground state.", "In our tests on oxides, the gap in r²SCAN with a U missed measured ones by 0.5 eV on average, and was about as often too wide as too narrow.", "r²SCAN+U can choose the wrong magnetic order, or give one to a crystal that really has none."], "caution": "Some of these results are doubtful; see the notes after them.", "values": {"conductivity_W_per_m_K": null}, "structure": {"cell": {"a": 7.966, "b": 5.458, "c": 7.868, "beta": 96.43}, "sites": [["Ba", "2a", 0, 0, 0], ["Fe", "2c", 0, 0, 0.5], ["As", "4i", 0.3781, 0, 0.7026], ["O", "4i", 0.2302, 0, 0.5268], ["O", "4i", 0.3148, 0, 0.8967], ["O", "8j", 0.0009, 0.247, 0.3134]], "relaxed_in": "r²SCAN+U (U = 2.5 eV on Fe)", "starting_structure": "a calculated one, made by putting other elements into a structure from the Materials Project or the Crystallography Open Database and relaxing it with the learned potential PET-OMat"}, "ground_state": {"method": "r²SCAN+U", "program": "our DFT code", "energy_above_hull_meV_per_atom": 65, "magnetic_order": "antiferromagnetic"}, "notes_on_the_results": {"notes": ["No conductivity was calculated, since the Boltzmann equation needs every phonon to be real.", "There are imaginary modes at 3 of the 8 wavevectors that were calculated. The lowest calculated mode is 78i cm⁻¹ at the zone-boundary point q = (1, 0, 0). It has 84% of its kinetic energy on O and 16% on As, and moves the atoms mostly along b. O moves furthest. So the crystal would distort at 0 K, unless zero-point motion prevents it. Heat can make such a structure stable, which harmonic phonons can't show."]}, "run_times": {"this_property": ["Our DFT code, r²SCAN+U single point, 178 runs (spin-polarised): from 26 s (24 atoms, 192 k-points) to 2.6 min (48 atoms, 96 k-points) on 16 vCPUs (AMD EPYC), summing to 3.5 h.", "Our DFT code, PBEsol+U single point, 4 runs (24 atoms, spin-polarised): from 9 s (32 k-points) to 37 s (128 k-points) on 16 vCPUs (AMD EPYC), summing to 73 s.", "Our DFT code, PBEsol+U single point, 2 runs (24 atoms, 16 k-points, spin-polarised, light settings): 13 to 14 s each on 4 vCPUs (AMD EPYC).", "Our DFT code, PBEsol+U search for the lowest filling of the orbitals, 2 runs (24 atoms, 12 k-points, spin-polarised, light settings): 10 s each on 4 vCPUs (AMD EPYC).", "Our DFT code, PBEsol+U relaxation (24 atoms, 60 k-points, spin-polarised, 11 steps): 41 s on 16 vCPUs (AMD EPYC).", "Our DFT code, PBEsol+U single point with band energies, 3 runs (24 atoms, 112 k-points, spin-polarised): from 20 s (bands at 81 k-points) to 50 s (bands at 209 k-points) on 16 vCPUs (AMD EPYC), summing to 91 s.", "Our DFT code, PBEsol+U DFPT permittivity and Born charges with their ground state (24 atoms, 112 k-points, further k-points of its own for the field's response, spin-polarised): 2.3 min on 16 vCPUs (AMD EPYC).", "phonopy, phonon spectrum and thermal properties from given force constants (12 atoms): 5 s on 4 vCPUs (AMD EPYC).", "phonopy, phonon density of states from given force constants (12 atoms): 3 s on 4 vCPUs (AMD EPYC).", "Together these used 58 vCPU-hours."]}}